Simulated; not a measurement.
{"formula": "CaCu6O8", "space_group": "Fm-3m", "property": "optical response and colour of a metal", "method": {"name": "r²SCAN", "program": "dft", "known_error": "In our tests on 21 metals, its reflectance near 633 nm missed the measured one by 4 percentage points in the median, but by 19 to 28 in copper, TiN and AuAl₂, and in an earlier test by 38 in VN."}, "notes": ["The spectrum is that of independent particles, without local fields or spin–orbit coupling. The free electrons' damping isn't calculated, but taken as 0.1 eV. The transitions between bands are smeared by 0.1 eV, and their lifetimes, which would smooth peaks and dips, are left out.", "A reflectance is a flat surface's at normal incidence, and the colour is that of its mirror reflection in daylight. They and ε are means over polarisations. The film is free-standing and has that mean ε, and the sunlight is AM1.5G. The sphere is far smaller than the wavelength, and a value for a range is a mean over photon energy. The dip is the lowest clear local minimum from 390 to 750 nm, and its place is only rough.", "The lowest plasmon is taken as the first energy at which ε₁ rises through zero with an ε₂ under 2, or under 5 if that zero is sharp.", "The remaining notes are on the crystal's structure and ground state.", "Without a U, r²SCAN can turn an insulating oxide or halide with moments into a metal.", "r²SCAN can give a metal moments that are too large, or that the real one lacks, and can choose the wrong order."], "caution": "Some of these results are doubtful; see the notes after them.", "values": {"unscreened_plasma_energy_of_free_electrons_eV": 1.46, "polarisation_of_plasmon_and_onset": "in the direction in which the crystal conducts best", "lowest_plasmon_eV": null, "interband_onset_eV": null, "reflectance_percent": {"450 nm": 28, "550 nm": 19, "633 nm": 24, "650 nm": 26}, "permittivity_at_633_nm": {"ε1": 2.0, "ε2": 4.8}, "dip_in_reflectance": {"wavelength_nm": 530, "reflectance_percent": 19}, "interband_ε2": {"0.5 eV": 18, "0.75 eV": 14, "1 eV": 7.5, "1.25 eV": 6.5, "1.5 eV": 6.9, "2 eV": 4.6, "3 eV": 6.3, "5 eV": 2.8}, "colour_CIELAB": {"L*": 53, "a*": 10, "b*": -11, "C*": 15}, "sunlight_absorbed_by_an_opaque_piece_percent": 70, "daylight_through_a_10_nm_film_percent": 66, "width_of_hyperbolic_range_eV": null, "absorption_of_a_small_sphere_in_water_um2_per_um3": {"400 to 700 nm": 19, "700 to 1350 nm": 11}, "mean_interband_ε2_from_800_to_2500_nm": 10}, "structure": {"cell": {"a": 9.156}, "sites": [["Ca", "4a", 0, 0, 0], ["Cu", "24d", 0, 0.25, 0.25], ["O", "32f", 0.1458, 0.1458, 0.1458]], "relaxed_in": "r²SCAN", "starting_structure": "a calculated one from the Materials Project"}, "ground_state": {"method": "r²SCAN", "program": "dft", "energy_above_hull_meV_per_atom": 78, "magnetic_order": "ferrimagnetic", "kind_of_order_is_decided_in_this_method": false}, "notes_on_the_results": {"notes": ["The free electrons' plasma energy is 1.46 eV (1.8 at 45° from a, 1.3 at 45° from a and 1.2 along c). The plasmon is given for light polarised in the direction in which the crystal conducts best. That polarisation's ε₁ first rises through zero at 0.32 eV, but with an ε₂ of 22 that is too damped to count as a plasmon. That polarisation has no plasmon up to 24 eV.", "Up to 8 eV, the mean ε₂ of the transitions between bands has local peaks of 18 at 0.6 eV, 7.1 at 2.9 eV, 4.2 at 5.4 eV and 2.1 at 7.4 eV. For light polarised in the direction in which the crystal conducts best, the ε₂ of the transitions between bands is already over 1 at 0.3 eV, the lowest energy that is looked at, so no onset is given.", "At 633 nm, depending on the polarisation, the reflectance runs from 20 to 28%, a contrast of 8 points.", "Between 0.5 and 5 eV, a small sphere of it in water absorbs with its most prominent peak at 3.96 eV, where its cross-section for each volume is 53 μm² per μm³ and ε is 0.18 + 3.1i for the polarisation that absorbs most. The sphere's plasmon needs ε₁ near −3.5 and a small ε₂.", "From 0.74 eV to 1.13 eV, ε₁ is negative for one polarisation and positive for another. But to count as hyperbolic it has to be larger in size than ε₂ in both, and no such range is 0.05 eV wide. Within that stretch it comes nearest at 1.01 eV, where ε is −3.6 + 9.9i at 45° from a and 2.8 + 7.6i at 45° from a.", "r²SCAN puts the filled d bands of Cu too high, so any transitions from them begin too low, in a true metal by some tenths of an eV. These are the figures of the magnetic order that is given, and can change much with that order. The plasma energy and colour can be far off if the moments are false. Its magnetic order, with its orbitals, has less symmetry than the structure, and so adds to any difference between polarisations. Domains, or warmth, would average that part out.", "The order of its spins splits polarisations that the structure makes alike, so its contrast between polarisations and any hyperbolic range may owe something to that order, and aren't given as values.", "The remaining notes are on the crystal's structure and ground state.", "The magnetic order is undecided, since the lowest states are too close to rank with confidence.", "In its magnetic order, a distortion strains the crystal by up to 0.5% and shifts atoms by up to 0.03 Å, which is averaged out in the structure that is given."]}, "run_times": {"this_property": ["r²SCAN single point with independent-particle optics (15 atoms, 8×8×8 k-mesh, 66 empty bands, spin-polarised): 5.7 min on one H100 GPU."]}}